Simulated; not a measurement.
{"formula": "GaTaO4", "space_group": "I4_1md", "property": "Seebeck coefficient against doping and temperature", "of": {"carriers": "electrons"}, "method": {"name": "Boltzmann equation at a constant relaxation time, on HSE06's bands with spin–orbit coupling, as our own script fitted them to its levels and r²SCAN's", "program": "The DFT code and BoltzTraP2 26.3.1", "known_error": "In our only tests with gaps over 1 eV in r²SCAN, on three oxides and TiCoSb, whose gaps reach 2.2 eV, it fell short of all 14 measured coefficients, typically by a third."}, "notes": ["BoltzTraP2 interpolated the bands from 69 k-points that symmetry leaves distinct, and misses further points near the edges by about 1 meV.", "Each mass is that of one parabolic band with as many electrons and the same conductivity or Seebeck coefficient.", "The values without an axis are for grains of all orientations side by side.", "While one sign of carrier conducts, the coefficient depends on how the relaxation time changes with energy, and not on its length. The second set of values has scattering in proportion to the density of states, which in doped crystals missed measurements by more, nearly always falling short, and sometimes had the wrong sign.", "The highest power factor is sought among the dopings of 10¹⁷ to 10²¹ per cm³ that give the coefficient the carriers' own sign, and leave the Fermi level within 0.5 eV of the gap.", "Doping only moves the Fermi level in the static crystal's bands, which is crude at 10²¹ per cm³. Phonon drag and polarons are left out, and whether the crystal can be so doped or so heated isn't calculated.", "The remaining notes are on the crystal's structure and ground state.", "The gap in r²SCAN is typically 20 to 30% too narrow, by our tests."], "caution": "The crystal's structure or ground state is in some doubt; see the notes after the results.", "structure": {"cell": {"a": 6.56, "c": 6.051}, "sites": [["Ga", "4a", 0, 0, 0], ["Ta", "4a", 0, 0, 0.49], ["O", "8b", 0, 0.1956, 0.7513], ["O", "8b", 0, 0.2006, 0.2571]], "relaxed_in": "r²SCAN", "starting_structure": "a calculated one from the Alexandria database"}, "values": {"net_doping_per_cm3": [1e+18, 1e+19, 1e+20, 1e+21], "seebeck_coefficient_microvolt_per_K": {"300 K": [-499, -303, -126, -33], "600 K": [-588, -391, -201, -64], "900 K": [-642, -444, -251, -91]}, "seebeck_coefficient_with_scattering_by_density_of_states_microvolt_per_K": {"300 K": [-454, -259, -91, -16], "600 K": [-539, -342, -156, -33], "900 K": [-590, -392, -200, -50]}, "seebeck_coefficient_by_axis_microvolt_per_K": {"a": {"300 K": [-504, -307, -128, -32], "600 K": [-590, -393, -202, -63], "900 K": [-642, -444, -250, -89]}, "c": {"300 K": [-496, -300, -125, -33], "600 K": [-587, -390, -201, -65], "900 K": [-642, -444, -251, -93]}}, "conductivity_over_relaxation_time_1e18_per_ohm_m_s": {"300 K": [0.029, 0.3, 3.0, 26], "600 K": [0.029, 0.29, 2.9, 26], "900 K": [0.028, 0.28, 2.8, 25]}, "conductivity_over_relaxation_time_by_axis_1e18_per_ohm_m_s": {"a": {"300 K": [0.017, 0.17, 1.7, 16], "600 K": [0.017, 0.17, 1.7, 15], "900 K": [0.017, 0.17, 1.7, 15]}, "c": {"300 K": [0.055, 0.55, 5.4, 48], "600 K": [0.053, 0.53, 5.2, 48], "900 K": [0.051, 0.51, 5.1, 46]}}, "fermi_level_above_the_conduction_band_bottom_eV": {"300 K": [-0.09, -0.02, 0.06, 0.33], "600 K": [-0.23, -0.1, 0.03, 0.32], "900 K": [-0.39, -0.21, -0.01, 0.3]}, "conductivity_mass_in_electron_masses": {"300 K": [0.96, 0.95, 0.95, 1.1], "600 K": [0.97, 0.97, 0.97, 1.1], "900 K": [1.0, 1.0, 1.0, 1.1]}, "seebeck_mass_in_electron_masses": {"300 K": [1.0, 1.0, 1.0, 1.1], "600 K": [1.0, 1.0, 1.0, 1.1], "900 K": [1.1, 1.1, 1.1, 1.1]}, "highest_power_factor_over_relaxation_time_1e10_W_per_m_K2_s": {"300 K": 4.7, "600 K": 13, "900 K": 23}, "doping_at_that_power_factor_per_cm3": {"300 K": 1e+20, "600 K": 3e+20, "900 K": 4e+20}, "seebeck_coefficient_at_that_power_factor_microvolt_per_K": {"300 K": -129, "600 K": -133, "900 K": -139}, "gap_of_these_bands_eV": 4.03}, "ground_state": {"method": "r²SCAN", "program": "dft", "energy_above_hull_meV_per_atom": 40, "magnetic_order": "none"}, "notes_on_the_results": {"notes": ["The bands are r²SCAN's, corrected by a fit to HSE06's own levels at 47 k-points. Near the edges the fit misses a point that is left out of it by about 1 meV, on average.", "The bands have a gap of 4.03 eV, against a gap of 2.92 eV in r²SCAN with spin–orbit coupling.", "Within 0.3 eV of their bottom, the conduction bands have minima at Γ (one valley).", "The remaining notes are on the crystal's structure and ground state.", "The crystal lies 40 meV per atom above another structure of this formula, one built by analogy with a form of InTaO₄, in space group P2/c."]}, "run_times": {"this_property": ["r²SCAN+SOC single point with band energies, 2 runs (12 atoms, 4×4×4 k-mesh): 15 s (bands at 40 k-points) and 17 s (bands at 50 k-points) on 16 vCPUs (Intel Xeon).", "r²SCAN+SOC single point with band energies, 2 runs (12 atoms, 4×4×4 k-mesh): 18 s (bands at 6 k-points) and 21 s (bands at 3 k-points) on 4 vCPUs (Intel Xeon).", "Gaussian-process model of a hybrid's correction to the bands, 3 runs: 2 to 3 s each on 4 vCPUs (Intel Xeon), summing to 8 s.", "HSE06+SOC single point with band energies, 2 runs (12 atoms, 3×3×3 k-mesh, light settings): 1.8 min (bands at 18 k-points) and 3.6 min (bands at 23 k-points) on 16 vCPUs (Intel Xeon).", "BoltzTraP2, band interpolation and Boltzmann transport (12 atoms, 18 bands, 69 irreducible k-points): 14 s on 4 vCPUs (Intel Xeon).", "BoltzTraP2, band interpolation and search for valleys (12 atoms, 18 bands, 69 irreducible k-points): 3 s on 4 vCPUs (Intel Xeon).", "Together these used 99 vCPU-minutes."]}}